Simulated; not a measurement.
{"formula": "Al2AmSe4", "space_group": "Cccm", "property": "magnetic ground state among collinear orders", "method": {"name": "r²SCAN+rVV10", "program": "dft", "known_error": "On compounds of Ce, Yb and the actinides in our tests, it told rightly whether a magnet has a net moment or is an antiferromagnet in 29 of 41, and gave moments to 30 of 43 that have no magnetic order."}, "notes": ["The moments are spins alone, and a site's is that within a sphere whose radius is about 0.4 of its atom's shortest bond.", "The values with spin–orbit coupling rest on a further run, with no atom moved and the spins started along c. All the others leave it out.", "Nearly all the compounds of Am from which the hull is built are copies of like elements' compounds, so a missing competing phase is likelier than usual.", "A partly filled 5f shell has several states in r²SCAN, and a calculation can end in one that is up to 0.1 eV per atom above the lowest, with another gap and another ranking of the magnetic orders. In our tests against measurement, r²SCAN bound trivalent americium too weakly, by about 0.8 eV for each Am atom, and tetravalent by 0.4. So it can make americium divalent where it really isn't.", "The moments on americium are the spins alone, without the orbital moment. In trivalent americium, the usual kind, the orbital moment cancels the spin, so americium may really have no moment.", "r²SCAN puts the filled 5f levels of americium too high and the empty ones too low, so the real gap may be much wider than r²SCAN's.", "With spin–orbit coupling a gap in r²SCAN+rVV10 is usually too narrow, so it needn't be nearer the real one than the gap without."], "caution": "Some of these results are doubtful; see the notes after them.", "structure": {"cell": {"a": 6.214, "b": 10.717, "c": 10.762}, "sites": [["Al", "8l", 0.0011, 0.2591, 0], ["Am", "4a", 0, 0, 0.25], ["Se", "8k", 0.25, 0.25, 0.1701], ["Se", "8l", 0.2365, 0.9199, 0]], "relaxed_in": "r²SCAN+rVV10", "starting_structure": "a guess, made by putting other elements into another crystal's structure, with its cell estimated from like compounds, by learned potentials and a fit to DFT's volumes"}, "values": {"magnetic_order": "ferromagnetic", "kind_of_order_is_decided_in_this_method": true, "net_moment_μB_per_formula_unit": 7.0, "magnetisation_T": 0.46, "site_moments_μB": {"Am": 6.68}, "with_spin_orbit": {"sizes_of_spin_moments_μB": {"Am": 6.52}, "net_spin_moment_μB_per_formula_unit": 6.87}, "without_it_on_the_same_k_points": {"sizes_of_spin_moments_μB": {"Am": 6.68}, "net_spin_moment_μB_per_formula_unit": 7.0}, "list_of_orders": [{"order": "parallel spins", "energy_meV_per_magnetic_atom": 0}, {"order": "spins opposed in none of the Am–Am pairs at 5.38 Å, half at 6.19 Å and none at 6.21 Å", "energy_meV_per_magnetic_atom": 1.0}, {"order": "spins opposed in half of the Am–Am pairs at 5.38 Å, none at 6.19 Å and none at 6.21 Å", "energy_meV_per_magnetic_atom": 1.1}, {"order": "spins opposed in none of the Am–Am pairs at 5.38 Å, half at 6.19 Å and all at 6.21 Å", "energy_meV_per_magnetic_atom": 1.3}, {"order": "spins opposed in none of the Am–Am pairs at 5.38 Å, all at 6.19 Å and none at 6.21 Å", "energy_meV_per_magnetic_atom": 2.0}]}, "ground_state": {"method": "r²SCAN+rVV10", "program": "dft", "energy_above_hull_meV_per_atom": 0}, "notes_on_the_results": {"notes": ["By their coarse meshes of k-points, the list's energies can be several meV off.", "One compound that might be among its lowest competing phases, Al₅Am₉Se₂₁ (structure by analogy, space group R3, with 70 atoms in its primitive cell), went uncalculated, so the energy above the hull may be too low.", "The pairs that Se bridges at over 140° are Am–Se–Am at 6.19 Å (149°).", "This is the lowest state found from ten collinear starts. The list's distances and energies, per Am, are from rougher runs with fewer k-points, on the structure relaxed from parallel spins. With the full k-points, and relaxed only where that promised a gain, the best other state of short period (spins opposed in none of the pairs at 5.38 Å, half at 6.19 Å and all at 6.21 Å) lies 1.3 meV per Am higher. An order that turns over less often, as with two layers up and two down, or unevenly, as with one spin in four, lies closer to parallel spins, at +1.1 meV per Am with the full k-points, but isn't counted as the best other state. At least one more order whose period is longer than the shortest in its direction lies closer too, and isn't counted either. The list leaves out further states, from +2.1 up."]}}